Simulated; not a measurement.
{"property": "binding energies and charge levels of a defect pair", "host": "silicon", "formula": "Si", "space_group": "Fd-3m", "defect": "In on a site of Si next to Sn on a site of Si", "symbol": "In_Si–Sn_Si", "method": "The defects' values and the gaps are calculated by DFT, and not measured. The main ones are the hybrid HSE06's, with r²SCAN's beside them where those were obtained. The program is the DFT code, a plane-wave PAW code, at 420 eV, with one mean-value k-point in each supercell. In every functional the cell is held at r²SCAN's lattice, and the host's sites and the distances between them are r²SCAN's. At each charge r²SCAN relaxed many starts in the small cell (sites, bonds made or broken, spins and random moves), and the best of those in the main cell. HSE06 then relaxed the best few at the charges that might be stable, with further starts where a carrier might settle on one atom. In the main cell the lowest states' energies add r²SCAN's change from that k-point to a 2×2×2 mesh. Charged cells have Kumagai and Oba's correction (Phys. Rev. B 89, 195205), by our own code, with the static permittivity. Band edges are the perfect crystal's in the same functional, a hybrid's from a coarse mesh plus r²SCAN's change to a fine one, and they aren't shifted to the measured gap. A state's change to the 2×2×2 mesh is less sure where it holds a carrier weakly, since r²SCAN then leaves a level partly filled on that mesh. As a check of the size, r²SCAN's lowest structures were relaxed again in the large cell. There is no spin–orbit coupling, dispersion term or vibrational energy. Each run's spin is collinear and fixed. Open shells with no net spin were tried only on dangling bonds in a covalent crystal, or where some moments had turned over by themselves. Holes on separate anions were mostly tried only with parallel spins, so their net spin is undecided.", "known_error": "Against 60 measured levels of pairs, most of them in Si and none a deep one in an oxide, this method's HSE06 missed by 0.09 eV on average and by at most 0.42, so close levels or spins may be in the wrong order, and 14 of the 60 came out metastable or at or beyond a band's edge. Against 18 measured binding energies HSE06 missed by 0.21 eV on average and by at most 0.74, nearly always binding too strongly. Other functionals' values weren't checked against measurements. Levels in wide-gap oxides and nitrides are probably less sure, since they move with the share of exact exchange. The large cell moved about 95% of r²SCAN's levels and bindings by 0.09 eV or less, though it tends to move a layered host's further. Searching 61 defects again, with three times the random moves, found a lower state in HSE06 for 5 of them, by 0.2 to 0.5 eV, and at 7 of 183 stable charges.", "definitions": "The two parts are nearest neighbours of their kinds of site, and an interstitial lies beside its partner or on an atom beside it. A binding energy is the separate parts' energy less the pair's, so it's positive where they attract. At a fixed charge the parts share it in the cheapest way that their counted states allow, which may leave a hole (h⁺) or an electron (e⁻) to the crystal. At a given Fermi level each has its own stable charge, and electrons come and go at that level. A neutral defect is the lowest of its neutral state and its charged ones with their carriers given to the crystal, at the band's edge or self-trapped. Each charge has the lowest sites, shape and spin that were found for it, so a level may join states on unlike sites. Levels are thermodynamic. Stable charges, structures and unlabelled values are HSE06's. A level at or just beyond an edge is of a localised state, and may lie inside the real gap, above all where HSE06's is too narrow. Another functional's values are for the same charges, from its own valence band, and may lie outside its own gap. They're left out where no such state was obtained in it, or its lowest isn't counted. A state isn't counted if a carrier has over 30% of its weight spread on the far half of the atoms, so shallow, hydrogen-like levels are missing, and such a donor or acceptor shows as charged across the gap. Nor is one in which the host breaks down at an extreme charge, by joining its anions with more holes than the parts bring or by further atoms leaving their sites, though most that have a milder charge's shape do count, as do most pairs with v_O at +2. Such states weren't searched in full. A state's energy is its cell's less the perfect cell's, with its electrons exchanged at the valence band's top and no reservoir for its atoms. Its nearest atoms are in Å from its middle. An atom's moment is the spin in its share of the cell, which can be a neighbour's dangling bond's. A small v is a vacancy.", "notes_with_values_in_HSE06_unless_they_name_another_method": [], "band_gap_eV": {"HSE06": 1.14, "r2SCAN": 0.77}, "binding_energies": {"at_fixed_charge": [{"reaction": "In_Si(0) + Sn_Si(0) → In_Si–Sn_Si(0)", "binding_eV": {"HSE06": 0.11}}, {"reaction": "In_Si(-1) + Sn_Si(0) → In_Si–Sn_Si(-1)", "binding_eV": {"HSE06": -0.12, "r2SCAN": -0.12, "r2SCAN_in_the_large_cell": -0.11}}], "by_fermi_level_in_HSE06": [{"fermi_level": "the valence band's top", "reaction": "In_Si(0) + Sn_Si(0) → In_Si–Sn_Si(0)", "binding_eV": {"HSE06": 0.11}}, {"fermi_level": "mid-gap", "reaction": "In_Si(-1) + Sn_Si(0) → In_Si–Sn_Si(-1)", "binding_eV": {"HSE06": -0.12}}, {"fermi_level": "the conduction band's bottom", "reaction": "In_Si(-1) + Sn_Si(0) → In_Si–Sn_Si(-1)", "binding_eV": {"HSE06": -0.12}}], "between_neutral_defects_in_HSE06": {"binding_eV": {"HSE06": 0.11}, "with_their_carriers_in_the_crystal": []}, "further_apart_in_r2SCAN": {"charge": -1, "about": "Some pairings beyond nearest neighbours, on the nearest pair's kinds of site, each relaxed once at its spin, with no search. A negative energy means that it's bound more strongly.", "pairings": [{"sites_apart_Å": 3.85, "energy_above_the_nearest_pair_eV": {"r2SCAN": -0.07}}, {"sites_apart_Å": 4.52, "energy_above_the_nearest_pair_eV": {"r2SCAN": -0.16}}, {"sites_apart_Å": 5.45, "energy_above_the_nearest_pair_eV": {"r2SCAN": -0.13}}]}}, "stable_charges_in_HSE06": [0, -1], "charge_transition_levels": [{"transition": "(0/-1)", "above_valence_band_eV": {"HSE06": 0.36, "r2SCAN": 0.21, "r2SCAN_in_the_large_cell": 0.23}, "below_conduction_band_in_HSE06_eV": 0.78}], "levels_at_or_just_beyond_an_edge_in_HSE06": [{"transition": "(+1/0)", "above_valence_band_eV": {"HSE06": -0.02, "r2SCAN": -0.1, "r2SCAN_in_the_large_cell": -0.04}, "below_conduction_band_in_HSE06_eV": 1.16}], "parts_alone": {"In_Si": {"stable_charges_in_HSE06": [0, -1], "charge_transition_levels": [{"transition": "(0/-1)", "above_valence_band_eV": {"HSE06": 0.14}, "below_conduction_band_in_HSE06_eV": 1.01}]}, "Sn_Si": {"stable_charges_in_HSE06": [0], "charge_transition_levels": []}}, "states": [{"method": "HSE06, with r²SCAN's change to the finer mesh in its energy", "charge": 1, "stable_for_fermi_levels_eV": null, "net_spin_μB": 0, "structure": "One In lies 0.33 Å from a 4-fold site of Si, with 3 Si at 2.49 to 2.50 Å and 1 Sn at 2.92 Å. One Sn lies on a 4-fold site of Si, with 3 Si at 2.51 to 2.52 Å and 1 In at 2.92 Å. Those two atoms are 2.92 Å apart.", "energy_eV": {"HSE06": -10355.122}, "of_which_Kumagai_Oba_correction_eV": 0.16}, {"method": "HSE06, with r²SCAN's change to the finer mesh in its energy", "charge": 0, "stable_for_fermi_levels_eV": [0.0, 0.36], "net_spin_μB": 1, "structure": "One In lies on a 4-fold site of Si, with 3 Si at 2.50 Å and 1 Sn at 2.81 Å. One Sn lies on a 4-fold site of Si, with 3 Si at 2.51 to 2.52 Å and 1 In at 2.81 Å. Those two atoms are 2.81 Å apart. Its largest moments, in μB, are 0.27 on Sn and 0.16 on In.", "energy_eV": {"HSE06": -10355.139}, "of_which_Kumagai_Oba_correction_eV": 0, "nearest_atoms": ["In 0.81 -0.80 -0.81", "Sn -0.81 0.80 0.81", "Si 2.13 0.86 -2.13", "Si -0.87 -2.11 -2.12", "Si 2.12 -2.11 0.87", "Si -2.19 -0.79 2.19", "Si 0.79 2.18 2.18", "Si -2.18 2.18 -0.79"]}, {"method": "HSE06, with r²SCAN's change to the finer mesh in its energy", "charge": -1, "stable_for_fermi_levels_eV": [0.36, 1.14], "net_spin_μB": 0, "structure": "One Sn lies on a 4-fold site of Si, with 3 Si at 2.51 Å and 1 In at 2.68 Å. One In lies on a 4-fold site of Si, with 3 Si at 2.50 Å and 1 Sn at 2.68 Å. Those two atoms are 2.68 Å apart.", "energy_eV": {"HSE06": -10354.777}, "of_which_Kumagai_Oba_correction_eV": 0.025, "nearest_atoms": ["Sn 0.77 0.77 -0.77", "In -0.77 -0.77 0.77", "Si -2.13 0.83 2.13", "Si 0.83 -2.13 2.13", "Si -2.13 -2.13 -0.83", "Si 2.20 -0.73 -2.20", "Si -0.73 2.20 -2.20", "Si 2.20 2.20 0.73"]}], "search": {"charges_tried": [-3, -2, -1, 0, 1, 2, 3], "r2SCAN_relaxations_in_the_small_cell": 247, "r2SCAN_relaxations_in_the_main_cell": 10, "HSE06_relaxations": 3}, "host_crystal": {"lattice": "relaxed in r²SCAN", "primitive_cell_Å": ["0.0000 2.7221 -2.7221", "-2.7221 -2.7221 0.0000", "0.0000 2.7221 2.7221"], "atoms_Å": ["Si -2.0415 0.6805 -2.0416", "Si -0.6805 2.0416 2.0416"], "static_permittivity_in_r2SCAN_xx_yy_zz": [11.7, 11.7, 11.7], "supercells": {"small": {"atoms": 64, "nearest_image_Å": 10.9}, "main": {"atoms": 216, "nearest_image_Å": 16.3, "matrix": [[-3, -6, -3], [-3, 0, 3], [-3, 0, -3]], "k_point": [0.23, -0.23, -0.25]}, "large": {"atoms": 512, "nearest_image_Å": 21.8}}}, "run_times": ["search of many r²SCAN relaxations, four at a time, in the small cell, 10 runs (64 atoms): 351 to 871 s each on 16 vCPUs (AMD EPYC).", "r²SCAN relaxation, in the main cell, 14 runs: 70 to 206 s each on 8 vCPUs (AMD EPYC, Intel Xeon).", "HSE06 band edges, in the primitive cell (2 atoms): 7 s on 32 vCPUs (AMD EPYC).", "r²SCAN band edges, in the primitive cell, 2 runs (2 atoms): 6 to 14 s each on 32 vCPUs (AMD EPYC).", "HSE06 relaxation, in the main cell, 4 runs: 7 to 17 s each on one H100.", "r²SCAN single point, in the main cell on 2×2×2 k-points, 11 runs: 87 to 322 s each on 16 vCPUs (AMD EPYC).", "r²SCAN single point, in the main cell, 3 runs: 67 to 116 s each on 8 vCPUs (AMD EPYC).", "r²SCAN relaxation, in the large cell: 113 s on 32 vCPUs (AMD EPYC).", "r²SCAN relaxation, in the large cell, 3 runs: 9 to 16 s each on one H100."]}